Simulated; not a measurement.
{"formula": "Bi2AmO4Br", "space_group": "P4/mmm", "property": "magnetic ground state among collinear orders", "method": {"name": "r²SCAN", "program": "dft", "known_error": "On compounds of Ce, Yb and the actinides in our tests, it told rightly whether a magnet has a net moment or is an antiferromagnet in 29 of 41, and gave moments to 30 of 43 that have no magnetic order."}, "notes": ["The moments are spins alone, and a site's is that within a sphere whose radius is about 0.4 of its atom's shortest bond.", "The values with spin–orbit coupling rest on a further run, with no atom moved and the spins started along c. All the others leave it out.", "Nearly all the compounds of Am from which the hull is built are copies of like elements' compounds, so a missing competing phase is likelier than usual.", "A partly filled 5f shell has several states in r²SCAN, and a calculation can end in one that is up to 0.1 eV per atom above the lowest, with another gap and another ranking of the magnetic orders. In our tests against measurement, r²SCAN bound trivalent americium too weakly, by about 0.8 eV for each Am atom, and tetravalent by 0.4. So it can make americium divalent where it really isn't.", "The moments on americium are the spins alone, without the orbital moment. In trivalent americium, the usual kind, the orbital moment cancels the spin, so americium may really have no moment.", "r²SCAN can give a metal moments that are too large, or that the real one lacks, and can choose the wrong order."], "caution": "Some of these results are doubtful; see the notes after them.", "structure": {"cell": {"a": 3.93, "c": 9.323}, "sites": [["Bi", "2g", 0, 0, 0.272], ["Am", "1c", 0.5, 0.5, 0], ["O", "4i", 0, 0.5, 0.1561], ["Br", "1d", 0.5, 0.5, 0.5]], "relaxed_in": "r²SCAN", "starting_structure": "a calculated one, made by putting other elements into a structure from the Materials Project or the Crystallography Open Database, with its cell estimated from like compounds, by learned potentials and a fit to DFT's volumes"}, "values": {"magnetic_order": "antiferromagnetic", "kind_of_order_is_decided_in_this_method": true, "net_moment_μB_per_formula_unit": 0.0, "site_moments_μB": {"Am": [5.52, -5.52]}, "with_spin_orbit": {"sizes_of_spin_moments_μB": {"Am": 5.31}}, "without_it_on_the_same_k_points": {"sizes_of_spin_moments_μB": {"Am": 5.51}}, "list_of_orders": [{"order": "the ground state's order (spins opposed in all of the Am–Am pairs at 3.93 Å and all at 9.31 Å)", "energy_meV_per_magnetic_atom": -7.9}, {"order": "spins opposed in all of the Am–Am pairs at 3.93 Å and none at 9.31 Å", "energy_meV_per_magnetic_atom": -7.8}, {"order": "spins opposed in half of the Am–Am pairs at 3.93 Å and all at 9.31 Å", "energy_meV_per_magnetic_atom": -6.3}, {"order": "spins opposed in half of the Am–Am pairs at 3.93 Å and none at 9.31 Å", "energy_meV_per_magnetic_atom": -6.2}, {"order": "parallel spins", "energy_meV_per_magnetic_atom": 0}]}, "ground_state": {"method": "r²SCAN", "program": "dft", "energy_above_hull_meV_per_atom": 0}, "notes_on_the_results": {"notes": ["By their coarse meshes of k-points, the list's energies can be several meV off.", "Spins are opposed in all of the Am–Am pairs at 3.93 Å and in none at 5.56 Å. The spins form alternating (111) layers, 2.7 Å apart.", "This is the lowest state found from six collinear starts. The list's distances and energies, per Am, are from rougher runs with fewer k-points, on the structure relaxed from parallel spins. With the two compared states relaxed and with the full k-points, this state lies 8.0 meV per Am below parallel spins. The list leaves out further states, from 0.0 up.", "r²SCAN puts the filled 5f levels of americium too high and the empty ones too low, which can close a gap. Such salts are usually insulators, so the real crystal may well have a gap.", "Spin–orbit coupling takes the ground state's density of states at the Fermi level from 0.09 to 0.00 per eV per atom."]}}